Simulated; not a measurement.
{"formula": "K3NaMg2Sn2", "space_group": "Pm", "property": "band gap", "method": {"name": "HSE06, without phonons or spin–orbit coupling, but for the values that name the coupling", "program": "dft", "known_error": "In our tests on 27 semiconductors to which it gave under 1 eV, HSE06 missed the measured gap by 0.2 eV on average."}, "notes": ["The change that spin–orbit coupling makes to the gap is from HSE06 made self-consistent with it.", "Coordinates of k are in the reciprocal axes of the conventional cell."], "values": {"band_gap_eV": 0.31, "gap_type": "indirect", "valence_top_at": "zone-boundary point k = (0.5, 0, −0.5)", "conduction_bottom_at": "Γ", "least_direct_gap_eV": 0.6, "least_direct_gap_at": "Γ", "band_gap_with_spin_orbit_eV": 0.32, "least_direct_gap_with_spin_orbit_eV": 0.57}, "structure": {"cell": {"a": 6.901, "b": 6.348, "c": 6.935, "beta": 101.44}, "sites": [["K", "1a", 0, 0, 0], ["K", "1a", 0.3539, 0, 0.6706], ["K", "1b", 0.0771, 0.5, 0.3973], ["Na", "1b", 0.7026, 0.5, 0.7195], ["Mg", "2c", 0.5476, 0.2499, 0.2058], ["Sn", "1a", 0.8042, 0, 0.4708], ["Sn", "1b", 0.2997, 0.5, 0.9339]], "relaxed_in": "r²SCAN", "starting_structure": "a calculated one from the Open Quantum Materials Database"}, "ground_state": {"method": "r²SCAN", "program": "dft", "energy_above_hull_meV_per_atom": 38, "band_gap_eV": 0.26, "band_gap_with_spin_orbit_eV": 0.26, "magnetic_order": "none"}, "run_times": {"this_property": ["HSE06 single point with band energies, 3 runs (8 atoms): from 8 s (18 k-points, bands at 2 k-points) to 27 s (54 k-points, bands at 5 k-points) on 16 vCPUs, summing to 54 s.", "HSE06+SOC single point with band energies (8 atoms, 18 k-points, bands at 2 k-points): 72 s on 16 vCPUs (Intel Xeon).", "Together these used 34 vCPU-minutes."]}}